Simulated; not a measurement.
{"formula": "Sc3Te", "space_group": "P4/mmm", "property": "plasma frequency and Fermi velocity", "method": {"name": "r²SCAN", "program": "The DFT code and BoltzTraP2 26.3.1", "known_error": "In our tests on 28 metals, its plasma frequencies missed the measured ones by 13% in the median and were mostly too high, most of all in the magnets Fe and FeSn, at 1.7 and 2.6 times the measured."}, "notes": ["BoltzTraP2 interpolated the bands from 196 irreducible k-points. The sums over the Fermi surface are at 300 K, without spin–orbit coupling. The plasma frequency is Drude's, unscreened. All electrons are taken to have one mean free path λ, which isn't calculated. Correlations that make electrons heavier are left out.", "These are the figures of the magnetic order that is given, and can change much with that order."], "caution": "The crystal's structure or ground state is in some doubt; see the notes after the results.", "values": {"plasma_frequency_eV": 2.91, "rms_fermi_velocity_1e5_m_per_s": 2.92, "resistivity_times_mean_free_path_1e-16_ohm_m2": 19.5, "lowest_plasma_frequency_eV": 2.52, "highest_plasma_frequency_eV": 3.55, "resistivity_times_mean_free_path_along_best_axis_1e-16_ohm_m2": 14.2, "resistivity_times_mean_free_path_along_worst_axis_1e-16_ohm_m2": 23.9, "spin_polarisation_of_current_percent": 9}, "structure": {"cell": {"a": 3.794, "c": 6.499}, "sites": [["Sc", "1a", 0, 0, 0], ["Sc", "2h", 0.5, 0.5, 0.2559], ["Te", "1b", 0, 0, 0.5]], "relaxed_in": "r²SCAN", "starting_structure": "a calculated one from the Alexandria database"}, "ground_state": {"method": "r²SCAN", "program": "dft", "energy_above_hull_meV_per_atom": 113, "magnetic_order": "ferrimagnetic", "kind_of_order_is_decided_in_this_method": false}, "notes_on_the_results": {"notes": ["The plasma frequency is 2.52 eV in the ab plane and 3.55 along c, with a root mean square of 2.91.", "The resistivity times λ is 23.9 × 10⁻¹⁶ Ω m² in the ab plane and 14.2 along c, with a harmonic mean of 19.5.", "The mean plasma frequency is 2.15 eV for the spin of the positive moments and 1.96 eV for the spin of the negative moments, which add in squares. In these sums the two spins have 0.35 and 0.54 states per eV and atom, with root-mean-square velocities of 3.45 and 2.52 × 10⁵ m/s. With one relaxation time, the current's spin polarisation is 9%, in favour of the spin of the positive moments.", "The remaining notes are on the crystal's structure and ground state.", "Another structure of this formula, one from Alexandria in space group Cmcm, lies 93 meV per atom below the crystal.", "The magnetic order is undecided, since the lowest states are too close to rank with confidence. DFT often gives a metal weak moments that the real one lacks, so this one's may not be real."]}, "run_times": {"this_property": ["r²SCAN single point with band energies, 3 runs (4 atoms, 2,250 k-points, spin-polarised): from 14 s (bands at 320 k-points) to 19 s (bands at 84 k-points) on 16 vCPUs, summing to 49 s.", "BoltzTraP2, band interpolation and Boltzmann transport, 2 runs (4 atoms, 10 bands): 5 s (84 irreducible k-points) and 6 s (196 irreducible k-points) on 4 vCPUs (AMD EPYC).", "Together these used 14 vCPU-minutes."]}}